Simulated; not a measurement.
{"formula": "La2SiAs", "space_group": "Cmcm", "property": "electric field gradients and quadrupole couplings", "method": {"name": "r²SCAN+rVV10", "program": "dft", "known_error": "In our tests on 74 crystals, 83 quadrupole couplings of various elements lay typically 10% from the measured ones, and within 25% four times in five, though small ones can be far off."}, "notes": ["The gradients are for atoms at rest. Vzz is the tensor's principal value of largest size. A coupling is the size of eQVzz/h, for the isotope's tabulated quadrupole moment Q (Stone, IAEA, INDC(NDS)-0833, 2021). A site's number counts its element's sites in the structure's order."], "caution": "Some of these results are doubtful; see the notes after them.", "structure": {"cell": {"a": 4.48, "b": 24.24, "c": 4.138}, "sites": [["La", "4c", 0, 0.0656, 0.25], ["La", "4c", 0, 0.3125, 0.25], ["Si", "4c", 0, 0.4684, 0.25], ["As", "4c", 0, 0.1877, 0.25]], "relaxed_in": "r²SCAN+rVV10", "starting_structure": "a calculated one from the Alexandria database"}, "values": {"sites": {"La1": {"Vzz_1e21_V_per_m2": -5.94, "asymmetry": 0.27, "isotope": "139La", "quadrupole_coupling_size_MHz": 29.6, "highest_NQR_line_MHz": 6.29}, "La2": {"Vzz_1e21_V_per_m2": 10.1, "asymmetry": 0.18, "isotope": "139La", "quadrupole_coupling_size_MHz": 50.4, "highest_NQR_line_MHz": 10.8}, "Si": {"Vzz_1e21_V_per_m2": -4.27, "asymmetry": 0.49}, "As": {"Vzz_1e21_V_per_m2": -0.55, "asymmetry": 0.57, "Vzz_axis": "along b (towards a neighbouring La)", "isotope": "75As", "quadrupole_coupling_size_MHz": 4.14, "highest_NQR_line_MHz": 2.18}}}, "ground_state": {"method": "r²SCAN+rVV10", "program": "dft", "energy_above_hull_meV_per_atom": 37, "magnetic_order": "none"}, "notes_on_the_results": {"notes": ["By Löwdin's projections, As's p orbital along the axis of Vzz holds 1.30 electrons, and the two across it 1.31 each on average. These counts move charge from anions to cations, so they compare only between sites with like neighbours, and to about 0.03 electron. In our tests an imbalance of under 0.2 electron followed the gradient poorly.", "At La1, La2 and Si, a coarser mesh of k-points may change the gradient by up to a quarter, or by 0.04 × 10²¹ V/m² where it is small."]}, "run_times": {"this_property": ["r²SCAN+rVV10 single point with electric field gradients, 2 runs (8 atoms): 11 s (880 k-points) and 22 s (1,760 k-points) on 16 vCPUs (AMD EPYC).", "r²SCAN+rVV10 single point (8 atoms, 384 k-points): 58 s on 4 vCPUs (AMD EPYC).", "Together these used 13 vCPU-minutes."]}}